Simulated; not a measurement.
{"formula": "Ba3ZrF10", "space_group": "Cmcm", "property": "spin–orbit splittings at the band edges", "method": {"name": "r²SCAN with spin–orbit coupling", "program": "dft", "known_error": "In our tests on 11 semiconductors with no atom heavier than tellurium, r²SCAN's split-off energies were typically 5% under the measured ones (in Carrier and Wei, arXiv:cond-mat/0403409), while its gaps are usually too narrow, and its spin splittings have had only one test against measurement (Sakano et al., arXiv:1205.3005)."}, "notes": ["The bands, and so the gap, were made self-consistent with spin–orbit coupling, with no atom moved.", "The crystal has an inversion, which with time reversal keeps every level twofold, so no band's spins are split.", "Coordinates of k are in the reciprocal axes of the conventional cell.", "The remaining notes are on the crystal's structure and ground state.", "The gap of a halide in r²SCAN is typically 25 to 35% too narrow, by our tests."], "values": {"r²SCAN_gap_without_the_coupling_eV": 6.71, "r²SCAN_gap_with_the_coupling_eV": 6.71, "valence_top_at": "zone-boundary point k = (0, 1, 0)", "conduction_bottom_at": "zone-boundary point k = (0, 1, 0)", "valence_spin_splitting_meV": 0, "valence_spin_splitting_coefficient_α_eV_Å": 0, "conduction_spin_splitting_meV": 0, "conduction_spin_splitting_coefficient_α_eV_Å": 0}, "structure": {"cell": {"a": 10.989, "b": 13.303, "c": 6.093}, "sites": [["Ba", "4c", 0, 0.1116, 0.25], ["Ba", "8g", 0.2139, 0.3882, 0.25], ["Zr", "4c", 0, 0.6795, 0.25], ["F", "8e", 0.1386, 0, 0], ["F", "8f", 0, 0.3979, 0.0404], ["F", "8g", 0.1628, 0.5955, 0.25], ["F", "16h", 0.1171, 0.2313, 0.5399]], "relaxed_in": "r²SCAN", "starting_structure": "a calculated one from the Materials Project"}, "ground_state": {"method": "r²SCAN", "program": "dft", "energy_above_hull_meV_per_atom": 3, "magnetic_order": "none"}, "notes_on_the_results": {"notes": ["Without the coupling, neither edge is a threefold level that lies clear of the other bands, so no split-off energy is given."]}, "run_times": {"this_property": ["r²SCAN+SOC single point with band energies (28 atoms, 24 k-points, with a search for the band edges over many further k-points): 34 s on 16 vCPUs (AMD EPYC)."]}}